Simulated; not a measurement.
{"formula": "LuMn2O5", "space_group": "Pbam", "property": "magnetic ground state among collinear orders", "method": {"name": "r²SCAN+U (U = 1.7 eV on Mn)", "program": "dft", "known_error": "On oxides and halides with a U in our tests, it told rightly whether a magnet has a net moment or is an antiferromagnet in 158 of 184, missed measured ordered moments by 0.3 μB on average, and gave an order to 10 of 11 that really have none. Its competing phases and elements may have used any of our builds. Put on one zero, their energies agreed within 0.13 meV per atom in nine of ten, but about one magnetic run in fifty ended in another state."}, "notes": ["The moments are spins alone, and a site's is that within a sphere whose radius is about 0.4 of its atom's shortest bond.", "A label such as Mn1 counts that element's sites, in the structure's order.", "In our tests on oxides, the gap in r²SCAN with a U missed measured ones by 0.5 eV on average, and was about as often too wide as too narrow."], "caution": "Some of these results are doubtful; see the notes after them.", "structure": {"cell": {"a": 7.155, "b": 8.408, "c": 5.67}, "sites": [["Lu", "4g", 0.1357, 0.3299, 0], ["Mn", "4e", 0, 0, 0.2535], ["Mn", "4h", 0.0863, 0.652, 0.5], ["O", "4f", 0, 0.5, 0.2682], ["O", "4g", 0.1643, 0.0588, 0], ["O", "4h", 0.1501, 0.071, 0.5], ["O", "8i", 0.1102, 0.7942, 0.2397]], "relaxed_in": "r²SCAN+U (U = 1.7 eV on Mn)", "starting_structure": "a measured one from the Crystallography Open Database"}, "values": {"magnetic_order": "antiferromagnetic", "kind_of_order_is_decided_in_this_method": true, "net_moment_μB_per_formula_unit": 0.0, "site_moments_μB": {"Mn1": [2.61, -2.61], "Mn2": [3.27, -3.27], "O3": [0.06, -0.06, 0.03, -0.03]}, "list_of_orders": [{"order": "the ground state's order (spins opposed in none of the Mn1–Mn1 pairs at 2.81 Å, all of the Mn2–Mn2 pairs at 2.85 Å, none of the Mn1–Mn1 pairs at 2.87 Å, none of the Mn1–Mn2 pairs at 3.30 Å and half at 3.52 Å)", "energy_meV_per_magnetic_atom": -6.8}, {"order": "spins opposed in none of the Mn1–Mn1 pairs at 2.81 Å, none of the Mn2–Mn2 pairs at 2.85 Å, none of the Mn1–Mn1 pairs at 2.87 Å, none of the Mn1–Mn2 pairs at 3.30 Å and all at 3.52 Å", "energy_meV_per_magnetic_atom": -2.4}, {"order": "spins opposed in none of the Mn1–Mn1 pairs at 2.81 Å, half of the Mn2–Mn2 pairs at 2.85 Å, none of the Mn1–Mn1 pairs at 2.87 Å, 1/4 of the Mn1–Mn2 pairs at 3.30 Å and 3/4 at 3.52 Å", "energy_meV_per_magnetic_atom": -1.1}, {"order": "parallel spins", "energy_meV_per_magnetic_atom": 0}, {"order": "spins opposed in all of the Mn1–Mn1 pairs at 2.81 Å, all of the Mn2–Mn2 pairs at 2.85 Å, none of the Mn1–Mn1 pairs at 2.87 Å, half of the Mn1–Mn2 pairs at 3.30 Å and half at 3.52 Å", "energy_meV_per_magnetic_atom": 0.8}]}, "ground_state": {"method": "r²SCAN+U", "program": "dft", "energy_above_hull_meV_per_atom": 0}, "notes_on_the_results": {"notes": ["By their coarse meshes of k-points, the list's energies can be several meV off.", "Spins are parallel out to 2.80 Å, and opposed in all of the Mn2–Mn2 pairs at 2.84 Å and in none of the Mn1–Mn1 pairs at 2.87 Å.", "This is the lowest state found from 45 collinear starts. The list's distances and energies, per Mn, are from rougher runs with fewer k-points, on the structure relaxed from parallel spins. With the two compared states relaxed and with the full k-points, this state lies 8.2 meV per Mn below parallel spins. The list leaves out further states, from +0.1 up.", "The electrons with a U may settle in several states, and this is the lowest that a search found in this cell."]}}